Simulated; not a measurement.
{"film": "amorphous silicon oxycarbide with 9% C and no H", "gas": "HF", "bond": "Si–O", "reaction": "Si–O + HF → Si–F + H–O", "method": "Plane-wave PAW DFT in VASP 6.6.1, at Γ, in fixed periodic cells with one molecule and no spin. The learned potential PET-MAD, with D3(BJ), proposed paths from each bond's roomiest sides, chose the bonds that DFT repeats, and chose the optimiser's steps. r²SCAN+rVV10 converged every minimum and saddle on its own forces at 400 eV, and relaxed down both sides of each saddle. Vibrations, and the energies that an outcome or a doubt quotes, are also at those settings. The other energies are single points at those structures, at 600 eV and with harder PAW datasets for most non-metals, in r²SCAN+rVV10, r²SCAN, rev-vdW-DF2 and PBE0-D3(BJ), of which the last three may prefer other structures. The top and the products were also tried as a triplet and with opposed spins, in r²SCAN+rVV10.", "cells": "The film is modelled by 5 periodic cells, with no surface, which were chosen from 12 for a low energy and a wide gap. Each was built from chosen groups, with no dangling bond, by Wooten, Winer and Weaire's bond switching on our own rough springs, at a chosen 2.3 g/cm³, so its chemistry is assumed, and a deposited film has more defects. The learned potential PET-MAD-S 1.6 then relaxed each, with or without a brief anneal, and kept whichever of 50 or more local disturbances lowered it, and r²SCAN+rVV10 relaxed it to zero stress. This record uses 3 of them, with their atoms relaxed again in VASP.", "atoms_in_a_cell": {"Si": 42, "C": 10, "O": 64}, "check_against_measurements": "These reactions missed our check against the literature, which is thin, and covers only H₂O and H₂ at Si–O, Ge–O, Si–Si and Si–N. With zero-point energies, r²SCAN+rVV10's lowest energies of reaction were 0.5 to 1.6 eV under four measured enthalpies, in silica, a sodium silicate and amorphous silicon, with one sign right. That mean error of 1.1 eV, or 530% of their size, misses both our first mark of 35% and the looser 0.3 eV that replaced it. Looking afterwards, we found each measured value between our lowest and typical ones, so these quickly made cells' most strained bonds are probably weaker than those that such measurements see. Only two of three measured orders were right, as H₂ came out harder to free from silicon than from its nitride. Two barriers met their mark of 25% on average, which says little: H₂'s release from silicon was 36% too high, and SiO₂'s typical barrier for H₂O matched a value that a model only extrapolates from the growth of cracks.", "known_errors": "In 14 such reactions of small molecules, all four functionals put the top too low against CCSD(T), by 0.16 to 0.23 eV on average (12 to 18%). So their agreement doesn't bound the error, and a rate may be 10³ to 10⁴ times too high at 25 °C, though tunnelling would raise the true one. Their energies of reaction were 0.03 to 0.05 eV off (4 to 8%). At 26 bonds in films, none of them a sulphide or selenide, our second DFT code agreed in r²SCAN+rVV10 to about 0.01 eV (1 to 2%). So did a 2×2×2 mesh, but for In₂O₃ and silicon's Si–Si, where it was 0.05 to 0.08 eV higher (3 to 13%). The search can miss the molecule's lowest pose near a bond, which leaves a barrier too low. The rest is by the learned potential. In a cell twice as wide, tops moved by 0.05 eV on average (3%) and products by 0.08 eV (13%), mostly down. The choice of random bonds leaves a typical value unsure by about 0.2 eV (11% of a top, and 27% of an energy of reaction), and a lowest value depends on these cells' few most strained bonds. In eight cases of silicon's compounds with no metal, a search with twice the effort moved no lowest or median top or energy of reaction by over 0.07 eV (7% of their mean size).", "definitions": "The molecule H–Y splits across one of the film's bonds M–X, to give M–Y and X–H. Here M is Si, X is O, and Y is the molecule's F. Energies over the free gas include the strain of making room in a cell of fixed volume, which a surface would spare, and which can outweigh the bonds' own energies in a dense film or for a large molecule. The molecule reacts alone, inside the film. A second molecule, a surface, a charge or a radical can lower the barrier greatly. Other reactions, as where H goes to an atom that isn't bonded to M, weren't searched, and may be easier or end lower. These products too may lie lower once they have moved further apart. The top is the path's highest saddle, and the barrier counts from the lowest minimum found before it, which is usually the intact molecule near the bond or bound to M. Its way through the film to that minimum isn't included, and may be the slower step. The potential also proposed other forms of the molecule and of the products near the path's two ends, and the ways between those and the path weren't followed. The energy of reaction is that of the products' lowest form found. Where the film relaxed lower once the gas was taken away, energies count from that. Rates are for one bond, by harmonic transition-state theory, with no tunnelling or back reaction. Only the molecule, M, X and X's own H vibrate, none more softly than 60 cm⁻¹. A prefactor goes with the barrier as given, and so holds the zero-point term. The rate at 1 bar is the rate once there times the chance that a molecule is there, in equilibrium with an ideal gas, and free energies have each gas at 1 bar. The film needn't last at these temperatures.", "search": "The cells have 384 such bonds. The potential searched 24 at random, and 24 more whose tops or products were their cell's lowest in a quicker look at the rest. At the random ones it found a saddle at 22, products that didn't last at 1 and the molecule falling apart once it was put there at 1. Those counts aren't DFT's.", "summary_eV": {"the lowest top over the free gas": {"r²SCAN+rVV10": -0.04, "r²SCAN": 0.1, "rev-vdW-DF2": 0.07, "PBE0-D3(BJ)": 0.09}, "the barrier at the bond with the lowest top": {"r²SCAN+rVV10": 0.38, "r²SCAN": 0.39, "rev-vdW-DF2": 0.41, "PBE0-D3(BJ)": 0.42}, "the lowest energy of reaction": {"r²SCAN+rVV10": -1.91, "r²SCAN": -1.79, "rev-vdW-DF2": -1.45, "PBE0-D3(BJ)": -1.91}, "a typical top over the free gas": {"r²SCAN+rVV10": 0.82, "r²SCAN": 1.01, "rev-vdW-DF2": 0.87, "PBE0-D3(BJ)": 1.02, "note": "It's over 3 bonds. M and X stay bonded at 3 of them. A doubt at one of them: The path's own end is only 0.14 eV under its top, so the way on to the products' lowest form may pass higher."}, "a typical barrier": {"r²SCAN+rVV10": 1.27, "r²SCAN": 1.3, "rev-vdW-DF2": 1.21, "PBE0-D3(BJ)": 1.35, "note": "It's over 3 bonds. M and X stay bonded at 3 of them. A doubt at one of them: The path's own end is only 0.14 eV under its top, so the way on to the products' lowest form may pass higher."}, "a typical energy of reaction": {"r²SCAN+rVV10": 0.24, "r²SCAN": 0.41, "rev-vdW-DF2": 0.33, "PBE0-D3(BJ)": 0.42, "note": "It's over 3 bonds. M and X stay bonded at 3 of them."}}, "methods_agree_on": {"the sign of the lowest energy of reaction": true, "the sign of a typical energy of reaction": true, "the order of the bonds' tops": true, "the order of their energies of reaction": true}, "bonds": [{"cell": 1, "atoms_M_and_X": [1, 71], "chosen_for": "low products", "outcome": "The path has one saddle.", "over_the_free_gas_and_the_bare_film_eV": {"before the top": {"r²SCAN+rVV10": -0.44, "r²SCAN": -0.31, "rev-vdW-DF2": -0.38, "PBE0-D3(BJ)": -0.37}, "top": {"r²SCAN+rVV10": 0.01, "r²SCAN": 0.15, "rev-vdW-DF2": 0.1, "PBE0-D3(BJ)": 0.12}, "products": {"r²SCAN+rVV10": -1.91, "r²SCAN": -1.79, "rev-vdW-DF2": -1.45, "PBE0-D3(BJ)": -1.91}}, "barrier_eV": {"r²SCAN+rVV10": 0.45, "r²SCAN": 0.46, "rev-vdW-DF2": 0.48, "PBE0-D3(BJ)": 0.49}, "r²SCAN+rVV10": {"zero-point_energies_to_add_eV": {"before the top": 0.06, "top": 0.01, "products": 0.12}, "top's_imaginary_wavenumber_with_the_rest_of_the_film_held_per_cm": 256, "bare_film": {"M's_neighbours_Å": "O 1.64, O 1.64, O 1.68, C 1.89", "X's_neighbours_Å": "Si 1.68, Si 1.70", "angles_at_X_from_M_degrees": [125], "distances_Å": {"M–X": 1.68}, "Bader_charges": {"M": 3.14, "X": -1.61}, "gap_at_Γ_eV": {"r²SCAN+rVV10": 5.45, "PBE0-D3(BJ)": 7.16}}, "before the top": {"distances_Å": {"M–X": 1.71, "M–Y": 3.29, "Y–H": 0.95, "X–H": 1.82}, "Bader_charges": {"M": 3.13, "X": -1.61, "Y": -0.78, "H": 0.74}, "Y's_neighbours_Å": "H 0.95", "gap_at_Γ_eV": {"r²SCAN+rVV10": 5.37, "PBE0-D3(BJ)": 7.08}}, "top": {"distances_Å": {"M–X": 1.85, "M–Y": 2.05, "Y–H": 1.05, "X–H": 1.36}, "Bader_charges": {"M": 3.12, "X": -1.57, "Y": -0.79, "H": 0.72}, "gap_at_Γ_eV": {"r²SCAN+rVV10": 5.45, "PBE0-D3(BJ)": 7.14}}, "products": {"distances_Å": {"M–X": 3.61, "M–Y": 1.59, "Y–H": 1.86, "X–H": 0.96}, "Bader_charges": {"M": 3.16, "X": -1.46, "Y": -0.85, "H": 0.66}, "Y's_neighbours_Å": "Si 1.59", "gap_at_Γ_eV": {"r²SCAN+rVV10": 5.68, "PBE0-D3(BJ)": 7.4}}, "atoms_about_M_at_the_top_Å": "Si(M) 0.00 0.00 0.00; O 0.30 -1.28 0.98; O -1.57 -0.26 -0.42; O(X) 1.69 0.43 -0.62; C -0.29 1.58 1.05; F(Y) 0.39 -0.89 -1.80; H(H) 1.29 -0.38 -1.63; Si -0.60 -1.76 2.25; O 2.39 0.60 1.74; Si 3.12 0.51 0.28; O 4.11 -0.72 -0.12", "rates": {"25 °C": {"log10_prefactor_per_s": 12.9, "log10_rate_once_there_per_s": 5.3, "log10_rate_at_1_bar_per_s": 5.2, "its_range_over_the_methods": [3.2, 5.2], "free_energy_of_reaction_eV": -1.39}, "400 °C": {"log10_prefactor_per_s": 12.3, "log10_rate_once_there_per_s": 8.9, "log10_rate_at_1_bar_per_s": 5.6, "its_range_over_the_methods": [4.6, 5.6], "free_energy_of_reaction_eV": -0.84}, "900 °C": {"log10_prefactor_per_s": 12.1, "log10_rate_once_there_per_s": 10.1, "log10_rate_at_1_bar_per_s": 5.7, "its_range_over_the_methods": [5.1, 5.7], "free_energy_of_reaction_eV": -0.13}}}}, {"cell": 1, "atoms_M_and_X": [24, 71], "chosen_for": "a low top", "outcome": "The path has one saddle.", "over_the_free_gas_and_the_bare_film_eV": {"before the top": {"r²SCAN+rVV10": -0.43, "r²SCAN": -0.29, "rev-vdW-DF2": -0.34, "PBE0-D3(BJ)": -0.33}, "top": {"r²SCAN+rVV10": -0.04, "r²SCAN": 0.1, "rev-vdW-DF2": 0.07, "PBE0-D3(BJ)": 0.09}, "products": {"r²SCAN+rVV10": -1.87, "r²SCAN": -1.75, "rev-vdW-DF2": -1.42, "PBE0-D3(BJ)": -1.85}}, "barrier_eV": {"r²SCAN+rVV10": 0.38, "r²SCAN": 0.39, "rev-vdW-DF2": 0.41, "PBE0-D3(BJ)": 0.42}, "r²SCAN+rVV10": {"zero-point_energies_to_add_eV": {"before the top": 0.06, "top": -0.01, "products": 0.11}, "top's_imaginary_wavenumber_with_the_rest_of_the_film_held_per_cm": 428, "bare_film": {"M's_neighbours_Å": "O 1.64, O 1.65, O 1.70, C 1.94", "X's_neighbours_Å": "Si 1.68, Si 1.70", "angles_at_X_from_M_degrees": [125], "distances_Å": {"M–X": 1.7}, "Bader_charges": {"M": 3.09, "X": -1.61}, "gap_at_Γ_eV": {"r²SCAN+rVV10": 5.45, "PBE0-D3(BJ)": 7.16}}, "before the top": {"distances_Å": {"M–X": 1.73, "M–Y": 2.92, "Y–H": 0.95, "X–H": 1.79}, "Bader_charges": {"M": 3.09, "X": -1.61, "Y": -0.79, "H": 0.77}, "Y's_neighbours_Å": "H 0.95", "gap_at_Γ_eV": {"r²SCAN+rVV10": 5.42, "PBE0-D3(BJ)": 7.13}}, "top": {"distances_Å": {"M–X": 1.87, "M–Y": 2.05, "Y–H": 1.11, "X–H": 1.24}, "Bader_charges": {"M": 3.1, "X": -1.56, "Y": -0.8, "H": 0.71}, "gap_at_Γ_eV": {"r²SCAN+rVV10": 5.49, "PBE0-D3(BJ)": 7.2}}, "products": {"distances_Å": {"M–X": 3.21, "M–Y": 1.6, "Y–H": 2.35, "X–H": 0.97}, "Bader_charges": {"M": 3.16, "X": -1.47, "Y": -0.86, "H": 0.68}, "Y's_neighbours_Å": "Si 1.60", "gap_at_Γ_eV": {"r²SCAN+rVV10": 5.69, "PBE0-D3(BJ)": 7.42}}, "atoms_about_M_at_the_top_Å": "Si(M) 0.00 0.00 0.00; O 1.01 -1.26 -0.23; O -0.75 0.08 1.48; O(X) -1.67 -0.34 -0.76; C 1.20 1.50 0.26; F(Y) -0.08 0.46 -1.99; H(H) -1.11 0.07 -1.79; Si -1.81 1.25 1.96; Si 2.32 1.65 -1.26; O 2.74 0.10 -1.54; Si -3.13 -0.51 0.06; O -2.87 -1.80 1.02; C -3.43 1.07 1.01; O 1.79 2.36 -2.61; O -4.51 -0.87 -0.71; O -3.00 1.08 -3.77", "rates": {"25 °C": {"log10_prefactor_per_s": 13.1, "log10_rate_once_there_per_s": 6.6, "log10_rate_at_1_bar_per_s": 6.3, "its_range_over_the_methods": [4.2, 6.3], "free_energy_of_reaction_eV": -1.35}, "400 °C": {"log10_prefactor_per_s": 12.3, "log10_rate_once_there_per_s": 9.4, "log10_rate_at_1_bar_per_s": 6.0, "its_range_over_the_methods": [4.8, 6.0], "free_energy_of_reaction_eV": -0.8}, "900 °C": {"log10_prefactor_per_s": 12.0, "log10_rate_once_there_per_s": 10.4, "log10_rate_at_1_bar_per_s": 5.9, "its_range_over_the_methods": [5.2, 5.9], "free_energy_of_reaction_eV": -0.09}}}}, {"cell": 1, "atoms_M_and_X": [25, 83], "chosen_for": "being typical", "outcome": "The path has one saddle. M and X stay bonded in the products.", "over_the_free_gas_and_the_bare_film_eV": {"before the top": {"r²SCAN+rVV10": -0.45, "r²SCAN": -0.26, "rev-vdW-DF2": -0.28, "PBE0-D3(BJ)": -0.25}, "top": {"r²SCAN+rVV10": 0.69, "r²SCAN": 0.88, "rev-vdW-DF2": 0.77, "PBE0-D3(BJ)": 0.89}, "products": {"r²SCAN+rVV10": 0.13, "r²SCAN": 0.3, "rev-vdW-DF2": 0.24, "PBE0-D3(BJ)": 0.28}}, "barrier_eV": {"r²SCAN+rVV10": 1.14, "r²SCAN": 1.14, "rev-vdW-DF2": 1.05, "PBE0-D3(BJ)": 1.14}, "r²SCAN+rVV10": {"zero-point_energies_to_add_eV": {"before the top": 0.08, "top": 0.02, "products": 0.12}, "top's_imaginary_wavenumber_with_the_rest_of_the_film_held_per_cm": 283, "bare_film": {"M's_neighbours_Å": "O 1.61, O 1.63, O 1.64, O 1.65", "X's_neighbours_Å": "Si 1.63, Si 1.63", "angles_at_X_from_M_degrees": [134], "distances_Å": {"M–X": 1.63}, "Bader_charges": {"M": 3.26, "X": -1.63}, "gap_at_Γ_eV": {"r²SCAN+rVV10": 5.45, "PBE0-D3(BJ)": 7.16}}, "before the top": {"distances_Å": {"M–X": 1.64, "M–Y": 2.89, "Y–H": 0.96, "X–H": 2.16}, "Bader_charges": {"M": 3.26, "X": -1.63, "Y": -0.79, "H": 0.75}, "Y's_neighbours_Å": "H 0.96", "gap_at_Γ_eV": {"r²SCAN+rVV10": 5.47, "PBE0-D3(BJ)": 7.17}}, "top": {"distances_Å": {"M–X": 1.75, "M–Y": 2.02, "Y–H": 1.42, "X–H": 1.06}, "Bader_charges": {"M": 3.26, "X": -1.59, "Y": -0.82, "H": 0.72}, "gap_at_Γ_eV": {"r²SCAN+rVV10": 5.5, "PBE0-D3(BJ)": 7.2}}, "products": {"distances_Å": {"M–X": 2.06, "M–Y": 1.63, "Y–H": 2.44, "X–H": 0.98}, "Bader_charges": {"M": 3.28, "X": -1.52, "Y": -0.86, "H": 0.69}, "Y's_neighbours_Å": "Si 1.63", "gap_at_Γ_eV": {"r²SCAN+rVV10": 5.51, "PBE0-D3(BJ)": 7.22}}, "atoms_about_M_at_the_top_Å": "Si(M) 0.00 0.00 0.00; O -1.59 -0.16 -0.17; O 0.80 -0.50 -1.35; O 0.18 1.67 0.13; O(X) 0.73 -0.23 1.58; F(Y) 0.11 -1.97 0.44; H(H) 0.71 -1.28 1.53; Si 2.09 -1.50 -1.39; Si -2.51 -1.18 -1.01; O 2.90 -1.04 -0.02; Si 1.16 0.73 2.90; O -1.67 -2.47 -1.56; O -0.24 1.27 3.53; C 1.85 2.41 2.33; O 1.77 -2.70 2.47; C 1.80 -0.43 4.19; Si 2.05 -2.27 4.01", "rates": {"25 °C": {"log10_prefactor_per_s": 13.5, "log10_rate_once_there_per_s": -5.8, "log10_rate_at_1_bar_per_s": -6.5, "its_range_over_the_methods": [-9.8, -6.5], "free_energy_of_reaction_eV": 0.66}, "400 °C": {"log10_prefactor_per_s": 13.0, "log10_rate_once_there_per_s": 4.4, "log10_rate_at_1_bar_per_s": 0.1, "its_range_over_the_methods": [-1.4, 0.1], "free_energy_of_reaction_eV": 1.23}, "900 °C": {"log10_prefactor_per_s": 12.8, "log10_rate_once_there_per_s": 7.9, "log10_rate_at_1_bar_per_s": 2.4, "its_range_over_the_methods": [1.6, 2.4], "free_energy_of_reaction_eV": 1.97}}}}, {"cell": 2, "atoms_M_and_X": [17, 99], "chosen_for": "being typical", "no_result": "r²SCAN+rVV10 gave no result here. The search hadn't ended after 240 DFT calculations."}, {"cell": 3, "atoms_M_and_X": [2, 70], "chosen_for": "a low top", "outcome": "The path has one saddle. The barrier counts from another minimum of the molecule's, which lies 0.16 eV under the path's start.", "over_the_free_gas_and_the_bare_film_eV": {"before the top": {"r²SCAN+rVV10": -0.55, "r²SCAN": -0.43, "rev-vdW-DF2": -0.5, "PBE0-D3(BJ)": -0.5}, "top": {"r²SCAN+rVV10": 0.06, "r²SCAN": 0.18, "rev-vdW-DF2": 0.17, "PBE0-D3(BJ)": 0.17}, "products": {"r²SCAN+rVV10": -1.85, "r²SCAN": -1.74, "rev-vdW-DF2": -1.38, "PBE0-D3(BJ)": -1.86}}, "barrier_eV": {"r²SCAN+rVV10": 0.61, "r²SCAN": 0.61, "rev-vdW-DF2": 0.68, "PBE0-D3(BJ)": 0.67}, "r²SCAN+rVV10": {"zero-point_energies_to_add_eV": {"before the top": 0.07, "top": 0.01, "products": 0.12}, "top's_imaginary_wavenumber_with_the_rest_of_the_film_held_per_cm": 331, "bare_film": {"M's_neighbours_Å": "O 1.62, O 1.64, O 1.67, O 1.67", "X's_neighbours_Å": "Si 1.67, Si 1.67", "angles_at_X_from_M_degrees": [133], "distances_Å": {"M–X": 1.67}, "Bader_charges": {"M": 3.26, "X": -1.61}, "gap_at_Γ_eV": {"r²SCAN+rVV10": 5.06, "PBE0-D3(BJ)": 6.71}}, "before the top": {"distances_Å": {"M–X": 1.66, "M–Y": 4.69, "Y–H": 0.95, "X–H": 4.28}, "Bader_charges": {"M": 3.26, "X": -1.61, "Y": -0.79, "H": 0.75}, "Y's_neighbours_Å": "H 0.95", "gap_at_Γ_eV": {"r²SCAN+rVV10": 5.07, "PBE0-D3(BJ)": 6.77}}, "top": {"distances_Å": {"M–X": 1.83, "M–Y": 1.98, "Y–H": 1.07, "X–H": 1.31}, "Bader_charges": {"M": 3.26, "X": -1.55, "Y": -0.79, "H": 0.71}, "gap_at_Γ_eV": {"r²SCAN+rVV10": 5.06, "PBE0-D3(BJ)": 6.73}}, "products": {"distances_Å": {"M–X": 3.17, "M–Y": 1.59, "Y–H": 2.0, "X–H": 0.96}, "Bader_charges": {"M": 3.28, "X": -1.45, "Y": -0.84, "H": 0.66}, "Y's_neighbours_Å": "Si 1.59", "gap_at_Γ_eV": {"r²SCAN+rVV10": 5.15, "PBE0-D3(BJ)": 6.86}}, "atoms_about_M_at_the_top_Å": "Si(M) 0.00 0.00 0.00; O -1.44 -0.04 -0.78; O 0.08 -1.27 1.04; O -0.06 1.27 1.09; O(X) 1.20 -0.82 -1.11; F(Y) 0.81 1.32 -1.24; H(H) 1.28 0.41 -1.57; Si -2.51 1.15 -1.09; O -1.66 2.52 -1.06; Si 2.44 -1.92 -0.90; O 2.83 -1.71 0.63; O 2.09 -3.48 -1.08; O 3.68 -1.57 -1.90", "rates": {"25 °C": {"log10_prefactor_per_s": 13.0, "log10_rate_once_there_per_s": 2.7, "log10_rate_at_1_bar_per_s": 2.7, "its_range_over_the_methods": [1.5, 2.7], "free_energy_of_reaction_eV": -1.33}, "400 °C": {"log10_prefactor_per_s": 12.3, "log10_rate_once_there_per_s": 7.7, "log10_rate_at_1_bar_per_s": 5.0, "its_range_over_the_methods": [4.1, 5.0], "free_energy_of_reaction_eV": -0.78}, "900 °C": {"log10_prefactor_per_s": 12.1, "log10_rate_once_there_per_s": 9.4, "log10_rate_at_1_bar_per_s": 5.3, "its_range_over_the_methods": [4.8, 5.3], "free_energy_of_reaction_eV": -0.07}}}}, {"cell": 3, "atoms_M_and_X": [39, 81], "chosen_for": "being typical", "outcome": "The path has one saddle. The barrier counts from another minimum of the molecule's, which lies 0.74 eV under the path's start. M and X stay bonded in the products.", "over_the_free_gas_and_the_bare_film_eV": {"before the top": {"r²SCAN+rVV10": -0.48, "r²SCAN": -0.32, "rev-vdW-DF2": -0.38, "PBE0-D3(BJ)": -0.36}, "top": {"r²SCAN+rVV10": 0.71, "r²SCAN": 0.89, "rev-vdW-DF2": 0.78, "PBE0-D3(BJ)": 0.9}, "products": {"r²SCAN+rVV10": 0.06, "r²SCAN": 0.23, "rev-vdW-DF2": 0.16, "PBE0-D3(BJ)": 0.26}}, "barrier_eV": {"r²SCAN+rVV10": 1.2, "r²SCAN": 1.22, "rev-vdW-DF2": 1.16, "PBE0-D3(BJ)": 1.26}, "r²SCAN+rVV10": {"zero-point_energies_to_add_eV": {"before the top": 0.07, "top": -0.01, "products": 0.11}, "top's_imaginary_wavenumber_with_the_rest_of_the_film_held_per_cm": 716, "bare_film": {"M's_neighbours_Å": "O 1.61, O 1.63, O 1.63, O 1.63", "X's_neighbours_Å": "Si 1.61, Si 1.66", "angles_at_X_from_M_degrees": [122], "distances_Å": {"M–X": 1.61}, "Bader_charges": {"M": 3.24, "X": -1.62}, "gap_at_Γ_eV": {"r²SCAN+rVV10": 5.06, "PBE0-D3(BJ)": 6.71}}, "before the top": {"distances_Å": {"M–X": 1.61, "M–Y": 3.97, "Y–H": 0.95, "X–H": 3.57}, "Bader_charges": {"M": 3.24, "X": -1.62, "Y": -0.78, "H": 0.75}, "Y's_neighbours_Å": "H 0.95", "gap_at_Γ_eV": {"r²SCAN+rVV10": 5.05, "PBE0-D3(BJ)": 6.71}}, "top": {"distances_Å": {"M–X": 1.75, "M–Y": 1.88, "Y–H": 1.12, "X–H": 1.29}, "Bader_charges": {"M": 3.26, "X": -1.57, "Y": -0.8, "H": 0.7}, "gap_at_Γ_eV": {"r²SCAN+rVV10": 5.05, "PBE0-D3(BJ)": 6.71}}, "products": {"distances_Å": {"M–X": 2.05, "M–Y": 1.61, "Y–H": 1.96, "X–H": 0.97}, "Bader_charges": {"M": 3.27, "X": -1.5, "Y": -0.84, "H": 0.67}, "Y's_neighbours_Å": "Si 1.61", "gap_at_Γ_eV": {"r²SCAN+rVV10": 5.03, "PBE0-D3(BJ)": 6.7}}, "atoms_about_M_at_the_top_Å": "Si(M) 0.00 0.00 0.00; O -1.55 -0.50 -0.15; O 0.05 1.62 -0.26; O 0.47 -0.66 -1.45; O(X) 0.75 -1.25 0.96; F(Y) -0.01 0.57 1.79; H(H) 0.40 -0.46 1.92; Si -1.88 -2.01 -0.73; Si -0.89 2.40 -1.32; Si 0.22 0.09 -2.88; Si 0.42 -2.88 0.95; O -0.91 -3.07 0.05; O -0.56 -1.28 3.35; O 2.46 1.43 2.78; Si -1.95 -0.46 3.49; O 1.75 -3.61 0.44; O -1.75 1.15 3.60; O 0.19 -3.48 2.45; O 2.72 -1.39 3.20", "rates": {"25 °C": {"log10_prefactor_per_s": 13.4, "log10_rate_once_there_per_s": -6.8, "log10_rate_at_1_bar_per_s": -6.9, "its_range_over_the_methods": [-9.4, -6.9], "free_energy_of_reaction_eV": 0.58}, "400 °C": {"log10_prefactor_per_s": 12.5, "log10_rate_once_there_per_s": 3.6, "log10_rate_at_1_bar_per_s": 0.1, "its_range_over_the_methods": [-1.3, 0.1], "free_energy_of_reaction_eV": 1.14}, "900 °C": {"log10_prefactor_per_s": 12.2, "log10_rate_once_there_per_s": 7.1, "log10_rate_at_1_bar_per_s": 2.5, "its_range_over_the_methods": [1.6, 2.5], "free_energy_of_reaction_eV": 1.85}}}}, {"cell": 3, "atoms_M_and_X": [42, 71], "chosen_for": "being typical", "outcome": "The path has one saddle. The products' lowest form is 0.39 eV under the path's own end. M and X stay bonded in the products.", "over_the_free_gas_and_the_bare_film_eV": {"before the top": {"r²SCAN+rVV10": -0.42, "r²SCAN": -0.3, "rev-vdW-DF2": -0.37, "PBE0-D3(BJ)": -0.36}, "top": {"r²SCAN+rVV10": 1.06, "r²SCAN": 1.25, "rev-vdW-DF2": 1.06, "PBE0-D3(BJ)": 1.27}, "products": {"r²SCAN+rVV10": 0.52, "r²SCAN": 0.71, "rev-vdW-DF2": 0.58, "PBE0-D3(BJ)": 0.72}}, "barrier_eV": {"r²SCAN+rVV10": 1.48, "r²SCAN": 1.54, "rev-vdW-DF2": 1.43, "PBE0-D3(BJ)": 1.63}, "r²SCAN+rVV10": {"zero-point_energies_to_add_eV": {"before the top": 0.07, "top": 0.06, "products": 0.12}, "top's_imaginary_wavenumber_with_the_rest_of_the_film_held_per_cm": 238, "bare_film": {"M's_neighbours_Å": "O 1.59, O 1.60, O 1.63, C 1.91", "X's_neighbours_Å": "Si 1.60, Si 1.60", "angles_at_X_from_M_degrees": [131], "distances_Å": {"M–X": 1.6}, "Bader_charges": {"M": 3.14, "X": -1.63}, "gap_at_Γ_eV": {"r²SCAN+rVV10": 5.06, "PBE0-D3(BJ)": 6.71}}, "before the top": {"distances_Å": {"M–X": 1.62, "M–Y": 3.59, "Y–H": 0.95, "X–H": 1.73}, "Bader_charges": {"M": 3.14, "X": -1.63, "Y": -0.77, "H": 0.74}, "Y's_neighbours_Å": "H 0.95", "gap_at_Γ_eV": {"r²SCAN+rVV10": 5.04, "PBE0-D3(BJ)": 6.71}}, "top": {"distances_Å": {"M–X": 1.74, "M–Y": 2.04, "Y–H": 1.48, "X–H": 1.03}, "Bader_charges": {"M": 3.12, "X": -1.53, "Y": -0.84, "H": 0.69}, "gap_at_Γ_eV": {"r²SCAN+rVV10": 4.93, "PBE0-D3(BJ)": 6.61}}, "products": {"distances_Å": {"M–X": 1.76, "M–Y": 1.71, "Y–H": 3.21, "X–H": 0.98}, "Bader_charges": {"M": 3.16, "X": -1.51, "Y": -0.87, "H": 0.68}, "Y's_neighbours_Å": "Si 1.71", "gap_at_Γ_eV": {"r²SCAN+rVV10": 4.86, "PBE0-D3(BJ)": 6.54}}, "atoms_about_M_at_the_top_Å": "Si(M) 0.00 0.00 0.00; O 0.16 0.12 -1.59; O 1.26 -1.03 0.29; O(X) 0.82 1.42 0.58; C -1.42 -0.68 1.09; H(H) 0.14 2.03 0.11; F(Y) -1.24 1.61 -0.23; Si 1.13 -2.64 0.17; Si 0.74 1.92 2.21; Si -3.10 -0.35 0.26; O -0.01 0.77 3.09; O -3.21 0.37 -1.18; O -1.71 1.26 -3.03; O -2.11 1.88 2.51; O -0.03 3.31 1.95; O 2.30 2.04 2.50; Si -2.99 1.72 -2.06; O -3.06 3.14 -1.18", "rates": {"25 °C": {"log10_prefactor_per_s": 11.7, "log10_rate_once_there_per_s": -13.3, "log10_rate_at_1_bar_per_s": -13.7, "its_range_over_the_methods": [-17.1, -13.5], "free_energy_of_reaction_eV": 1.07}, "400 °C": {"log10_prefactor_per_s": 11.4, "log10_rate_once_there_per_s": 0.4, "log10_rate_at_1_bar_per_s": -3.1, "its_range_over_the_methods": [-4.7, -3.1], "free_energy_of_reaction_eV": 1.67}, "900 °C": {"log10_prefactor_per_s": 11.3, "log10_rate_once_there_per_s": 5.0, "log10_rate_at_1_bar_per_s": 0.5, "its_range_over_the_methods": [-0.5, 0.5], "free_energy_of_reaction_eV": 2.45}}}, "doubts": ["Some of these results are doubtful; see the notes after them."], "notes_on_the_results": {"doubts": ["The path's own end is only 0.14 eV under its top, so the way on to the products' lowest form may pass higher."]}}], "run_times": ["r²SCAN+rVV10 relaxation of the film alone, in VASP, 3 runs (116 atoms): 166 to 203 s each on 16 vCPUs (Intel Xeon).", "a search for the reaction's paths with the learned potential PET-MAD and D3(BJ), 3 runs (118 atoms): 2,815 to 3,835 s each on 8 vCPUs (AMD EPYC, Intel Xeon).", "r²SCAN+rVV10 search for the saddle and its two sides, in VASP, with the learned potential PET-MAD choosing the steps, 7 runs (118 atoms): 1,525 to 12,031 s each on 16 vCPUs (AMD EPYC, Intel Xeon).", "r²SCAN+rVV10 relaxation of the products, in VASP, with the learned potential PET-MAD choosing the steps, 7 runs (118 atoms): 180 to 306 s each on 16 vCPUs (AMD EPYC, Intel Xeon).", "single points in r²SCAN+rVV10, then rev-vdW-DF2, then r²SCAN, then PBE0-D3(BJ), in VASP, 21 runs (2 to 118 atoms): 238 to 1,926 s each on 16 vCPUs (AMD EPYC, Intel Xeon).", "r²SCAN+rVV10 vibrations of the reacting atoms, by finite differences, in VASP, 24 runs (116 to 118 atoms): 667 to 2,356 s each on 16 vCPUs (AMD EPYC, Intel Xeon).", "r²SCAN+rVV10 single points with no spin, opposed spins and as a triplet, in VASP, 12 runs (118 atoms): 473 to 1,245 s each on 16 vCPUs (AMD EPYC, Intel Xeon).", "r²SCAN+rVV10 relaxation of the film once the gas is taken out, in VASP, with the learned potential PET-MAD choosing the steps, 6 runs (116 atoms): 181 to 365 s each on 16 vCPUs (AMD EPYC, Intel Xeon).", "r²SCAN+rVV10 relaxation and vibrations of the free gas, in VASP (2 atoms): 341 s on 16 vCPUs (Intel Xeon)."]}